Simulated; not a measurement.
{"formula": "KLaCr2O8", "space_group": "P2_1/c", "property": "orbital make-up of the electronic states", "method": {"name": "r²SCAN, with Löwdin's projections of the states", "program": "our DFT code", "known_error": "In our tests on 61 crystals, our DFT code and VASP agreed within 0.05 eV on a centre and 1 point on a share nine times in ten, but another choice of orbitals often changes a share by 10 to 60% of itself, and typically moves a centre by 0.1 eV, or by 0.3 for an early metal's d and 0.7 for a metal's p."}, "notes": ["Our DFT code projects the states on free atoms' orbitals, made orthogonal by Löwdin's method, and our own script averages over energy, so counts and shares are approximate.", "A shell's centre is the mean energy of the middle 80% of its filled states, over all its element's atoms, and its marks are the means around their 10% and 90% points. Its count includes its share of the bonds, so a formally empty shell has one too.", "What a shell has below the lowest energy that is counted, as in the 2s bands of N, O and F, is left out, so its count can be short.", "Energies are from the valence-band top, and states are counted down to −12 eV, or −17 for K 3p. A shell may have gaps between its marks, so its centre is a mean and needn't be a level. Weight in a distant band can pull a mark far out, and the centre too.", "The shares of the highest filled and the lowest empty state are means over any states that are degenerate with them. Those within 0.3 eV can differ, since a flatter band nearby can outweigh that state.", "The rest of the states lies in shells that aren't named, such as most elements' outer s, or in no orbital, as between the atoms. Most metals' empty p shells aren't projected on, so their neighbours' counts and shares take in part of that weight.", "The d shell of La is wide enough to take in part of the neighbours' states, so its weight in the filled states can be too high.", "The f shell of La is empty in the free atom, so its count is mixed in from other states, and its weight in the filled states depends much on the projection.", "The remaining notes are on the crystal's structure and ground state.", "In a chromate or an alkali metal's vanadate, the gap in r²SCAN can be too wide, as four were by 15 to 23% in our tests."], "structure": {"cell": {"a": 8.698, "b": 7.49, "c": 11.053, "beta": 92.63}, "sites": [["K", "4e", 0.0679, 0.1522, 0.3374], ["La", "4e", 0.4398, 0.6637, 0.655], ["Cr", "4e", 0.2152, 0.6648, 0.4107], ["Cr", "4e", 0.306, 0.1636, 0.6063], ["O", "4e", 0.0833, 0.5248, 0.3707], ["O", "4e", 0.1241, 0.1324, 0.6054], ["O", "4e", 0.1889, 0.7455, 0.0435], ["O", "4e", 0.235, 0.6817, 0.8051], ["O", "4e", 0.3526, 0.1594, 0.1908], ["O", "4e", 0.3592, 0.1874, 0.4674], ["O", "4e", 0.3828, 0.5617, 0.4374], ["O", "4e", 0.4038, 0.5012, 0.1769]], "relaxed_in": "r²SCAN", "starting_structure": "a measured one from the Crystallography Open Database"}, "values": {"filled_shells": {"K 3p": {"electrons_per_atom": 6.0, "centre_eV": -10.43, "lower_mark_eV": -10.5, "upper_mark_eV": -10.4}, "La 5d": {"electrons_per_atom": 1.0, "centre_eV": -2.79, "lower_mark_eV": -4.1, "upper_mark_eV": -0.9}, "La 4f": {"electrons_per_atom": 0.2, "centre_eV": -1.74, "lower_mark_eV": -3.6, "upper_mark_eV": -0.4}, "Cr 3d": {"electrons_per_atom": 3.9, "centre_eV": -3.52, "lower_mark_eV": -4.1, "upper_mark_eV": -2.7}, "O 2p": {"electrons_per_atom": 4.7, "centre_eV": -1.94, "lower_mark_eV": -3.8, "upper_mark_eV": -0.3}}, "shares_within_0.3_eV_of_the_valence_band_top_percent": {"O 2p": 98, "the rest": 1}, "shares_within_0.3_eV_of_the_conduction_band_bottom_percent": {"Cr 3d": 55, "O 2p": 35, "La 5d": 3, "La 4f": 1, "the rest": 5}, "shares_of_the_highest_filled_state_percent": {"O 2p": 98, "the rest": 1}, "shares_of_the_lowest_empty_state_percent": {"Cr 3d": 57, "O 2p": 31, "La 5d": 6, "the rest": 5}}, "ground_state": {"method": "r²SCAN", "program": "our DFT code", "energy_above_hull_meV_per_atom": 0, "magnetic_order": "none"}, "notes_on_the_results": {"notes": ["The highest energy at which K 3p holds most of the states is −10.36 eV, and the next band begins 6.05 eV above that."]}, "run_times": {"this_property": ["Our DFT code, r²SCAN single point with density of states (48 atoms, 36 k-points, 280-point k-mesh for the density of states): 3.5 min on 16 vCPUs (AMD EPYC)."]}}